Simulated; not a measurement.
{"series": "Core levels after adsorption of AlMeCl2 on the close-packed faces of bare metals", "what_changes": "the metal", "about": "These values are gathered from the members' own records, and the series may have further members that aren't given here. A pair of members is compared in the methods that have both. The methods disagree on it if two put it in opposite orders, each by more than any stated margin, and it's otherwise too close to tell if one is within that margin. Signs are counted likewise. A percentage is null where the mean size is within the margin. Agreement between methods doesn't show that they're right.", "quantities": [{"quantity": "Al 2p3/2 binding energy from the Fermi level, in eV", "methods_and_checks": ["Plane-wave PAW DFT in VASP 6.6.1, as the difference of total energies with and without a core hole, corrected on a surface for the hole's periodic images. Each functional takes the same structure, which r²SCAN+rVV10 in our DFT code relaxed, mostly from a learned potential's proposal. Each element's binding energies are tied to one measured line, so the functionals' agreement on their size shows little, and it's their changes between members that test them. The runs have a frozen core, and on our test molecules r²SCAN's 2p shifts of Al, Si, P and S were on average 6 to 7% larger than all-electron PySCF's, by up to 0.6 eV, and some metals' were off by as large a share or more. A small shift whose initial- and final-state parts nearly cancel can be off by a larger one. A member with unlike atoms of an element gives the sort that its note names. Unless the quantity names an element, that atom can be of another element from one member to the next, as the one that binds comes first. Outside metals each face has its own zero, its vacuum level, so a change of binding energy between faces includes that of their potentials, and spectra wouldn't show it as it stands. Members can differ in their site and coverage, and their own records have the known errors."], "members": [{"member": "bare Cu(111)", "note": "2p3/2 of Al in AlMeCl2, bonded to C and 2 Cl, and to 3 Cu of the surface; its sort is unchecked against measurements", "r²SCAN": 73.31, "RPBE": 73.32, "PBEsol": 73.25}, {"member": "bare Mo(110)", "note": "2p3/2 of Al in AlMeCl2, bonded to C and 2 Cl, and to 2 Mo of the surface; its sort is unchecked against measurements", "r²SCAN": 73.21, "RPBE": 73.21, "PBEsol": 73.17}, {"member": "bare Ru(0001)", "note": "2p3/2 of Al in AlMeCl2, bonded to C and 2 Cl, and to 3 Ru of the surface; its sort is unchecked against measurements", "r²SCAN": 73.06, "RPBE": 73.07, "PBEsol": 73.0}, {"member": "bare Rh(111)", "note": "2p3/2 of Al in AlMeCl2, bonded to 2 Cl and C, and to 3 Rh of the surface; its sort is unchecked against measurements", "r²SCAN": 73.44, "RPBE": 73.39, "PBEsol": 73.29}, {"member": "bare Ir(111)", "note": "2p3/2 of Al in AlMeCl2, bonded to 2 Cl and C, and to 3 Ir of the surface; its sort is unchecked against measurements", "r²SCAN": 73.54, "RPBE": 73.5, "PBEsol": 73.41}], "agreement": {"margin": 0.1, "all methods": {"on_each_member's_sign": {"agree": 5, "disagree": 0}, "on_each_pair's_order": {"agree": 7, "disagree": 0, "too_close_to_tell": 3}}, "RPBE against r²SCAN": {"on_each_member's_sign": {"agree": 5, "disagree": 0}, "on_each_pair's_order": {"agree": 7, "disagree": 0, "too_close_to_tell": 3}, "mean_difference": -0.014, "mean_absolute_difference_as_percent_of_the_mean_size": 0.0, "mean_absolute_difference_in_changes_between_members_as_percent_of_their_mean_size": 14.3}, "PBEsol against r²SCAN": {"on_each_member's_sign": {"agree": 5, "disagree": 0}, "on_each_pair's_order": {"agree": 7, "disagree": 0, "too_close_to_tell": 3}, "mean_difference": -0.088, "mean_absolute_difference_as_percent_of_the_mean_size": 0.1, "mean_absolute_difference_in_changes_between_members_as_percent_of_their_mean_size": 24.4}}}, {"quantity": "shift from free AlMeCl2's Al bonded to C and 2 Cl, in eV", "methods_and_checks": ["Plane-wave PAW DFT in VASP 6.6.1, as the difference of total energies with and without a core hole, corrected on a surface for the hole's periodic images. Each functional takes the same structure, which r²SCAN+rVV10 in our DFT code relaxed, mostly from a learned potential's proposal. Each element's binding energies are tied to one measured line, so the functionals' agreement on their size shows little, and it's their changes between members that test them. The runs have a frozen core, and on our test molecules r²SCAN's 2p shifts of Al, Si, P and S were on average 6 to 7% larger than all-electron PySCF's, by up to 0.6 eV, and some metals' were off by as large a share or more. A small shift whose initial- and final-state parts nearly cancel can be off by a larger one. A member with unlike atoms of an element gives the sort that its note names. Unless the quantity names an element, that atom can be of another element from one member to the next, as the one that binds comes first. Outside metals each face has its own zero, its vacuum level, so a change of binding energy between faces includes that of their potentials, and spectra wouldn't show it as it stands. Members can differ in their site and coverage, and their own records have the known errors."], "members": [{"member": "bare Cu(111)", "note": "2p3/2 of Al in AlMeCl2, bonded to C and 2 Cl, and to 3 Cu of the surface; counted from free AlMeCl2's Al bonded to C and 2 Cl; its sort is unchecked against measurements", "r²SCAN": -3.38, "RPBE": -3.43, "PBEsol": -3.21}, {"member": "bare Mo(110)", "note": "2p3/2 of Al in AlMeCl2, bonded to C and 2 Cl, and to 2 Mo of the surface; counted from free AlMeCl2's Al bonded to C and 2 Cl; its sort is unchecked against measurements", "r²SCAN": -3.7, "RPBE": -3.7, "PBEsol": -3.48}, {"member": "bare Ru(0001)", "note": "2p3/2 of Al in AlMeCl2, bonded to C and 2 Cl, and to 3 Ru of the surface; counted from free AlMeCl2's Al bonded to C and 2 Cl; its sort is unchecked against measurements", "r²SCAN": -3.43, "RPBE": -3.43, "PBEsol": -3.21}, {"member": "bare Rh(111)", "note": "2p3/2 of Al in AlMeCl2, bonded to 2 Cl and C, and to 3 Rh of the surface; counted from free AlMeCl2's Al bonded to C and 2 Cl; its sort is unchecked against measurements", "r²SCAN": -2.97, "RPBE": -3.0, "PBEsol": -2.81}, {"member": "bare Ir(111)", "note": "2p3/2 of Al in AlMeCl2, bonded to 2 Cl and C, and to 3 Ir of the surface; counted from free AlMeCl2's Al bonded to C and 2 Cl; its sort is unchecked against measurements", "r²SCAN": -2.44, "RPBE": -2.51, "PBEsol": -2.33}], "agreement": {"margin": 0.1, "all methods": {"on_each_member's_sign": {"agree": 5, "disagree": 0}, "on_each_pair's_order": {"agree": 9, "disagree": 0, "too_close_to_tell": 1}}, "RPBE against r²SCAN": {"on_each_member's_sign": {"agree": 5, "disagree": 0}, "on_each_pair's_order": {"agree": 9, "disagree": 0, "too_close_to_tell": 1}, "mean_difference": -0.03, "mean_absolute_difference_as_percent_of_the_mean_size": 0.9, "mean_absolute_difference_in_changes_between_members_as_percent_of_their_mean_size": 6.4}, "PBEsol against r²SCAN": {"on_each_member's_sign": {"agree": 5, "disagree": 0}, "on_each_pair's_order": {"agree": 9, "disagree": 0, "too_close_to_tell": 1}, "mean_difference": 0.176, "mean_absolute_difference_as_percent_of_the_mean_size": 5.5, "mean_absolute_difference_in_changes_between_members_as_percent_of_their_mean_size": 9.4}}}, {"quantity": "Cl 2p3/2 binding energy from the Fermi level, in eV", "methods_and_checks": ["Plane-wave PAW DFT in VASP 6.6.1, as the difference of total energies with and without a core hole, corrected on a surface for the hole's periodic images. Each functional takes the same structure, which r²SCAN+rVV10 in our DFT code relaxed, mostly from a learned potential's proposal. Each element's binding energies are tied to one measured line, so the functionals' agreement on their size shows little, and it's their changes between members that test them. The runs have a frozen core, and on our test molecules r²SCAN's 2p shifts of Al, Si, P and S were on average 6 to 7% larger than all-electron PySCF's, by up to 0.6 eV, and some metals' were off by as large a share or more. A small shift whose initial- and final-state parts nearly cancel can be off by a larger one. A member with unlike atoms of an element gives the sort that its note names. Unless the quantity names an element, that atom can be of another element from one member to the next, as the one that binds comes first. Outside metals each face has its own zero, its vacuum level, so a change of binding energy between faces includes that of their potentials, and spectra wouldn't show it as it stands. Members can differ in their site and coverage, and their own records have the known errors."], "members": [{"member": "bare Cu(111)", "note": "2p3/2 of Cl in AlMeCl2, bonded to Al, and to Cu of the surface; its sort is unchecked against measurements", "r²SCAN": 198.57, "RPBE": 198.6, "PBEsol": 198.58}, {"member": "bare Mo(110)", "note": "2p3/2 of Cl in AlMeCl2, bonded to Al, and to 2 Mo of the surface; its sort is unchecked against measurements", "r²SCAN": 199.33, "RPBE": 199.34, "PBEsol": 199.36}, {"member": "bare Ru(0001)", "note": "2p3/2 of Cl in AlMeCl2, bonded to Al, and to Ru of the surface; its sort is unchecked against measurements", "r²SCAN": 198.65, "RPBE": 198.67, "PBEsol": 198.67}, {"member": "bare Rh(111)", "note": "2p3/2 of Cl in AlMeCl2, bonded to Al, and to Rh of the surface; its sort is unchecked against measurements", "r²SCAN": 198.56, "RPBE": 198.58, "PBEsol": 198.56}, {"member": "bare Ir(111)", "note": "2p3/2 of Cl in AlMeCl2, bonded to Al, and to Ir of the surface; its sort is unchecked against measurements", "r²SCAN": 198.51, "RPBE": 198.56, "PBEsol": 198.57}], "agreement": {"margin": 0.1, "all methods": {"on_each_member's_sign": {"agree": 5, "disagree": 0}, "on_each_pair's_order": {"agree": 4, "disagree": 0, "too_close_to_tell": 6}}, "RPBE against r²SCAN": {"on_each_member's_sign": {"agree": 5, "disagree": 0}, "on_each_pair's_order": {"agree": 5, "disagree": 0, "too_close_to_tell": 5}, "mean_difference": 0.026, "mean_absolute_difference_as_percent_of_the_mean_size": 0.0, "mean_absolute_difference_in_changes_between_members_as_percent_of_their_mean_size": 5.2}, "PBEsol against r²SCAN": {"on_each_member's_sign": {"agree": 5, "disagree": 0}, "on_each_pair's_order": {"agree": 4, "disagree": 0, "too_close_to_tell": 6}, "mean_difference": 0.024, "mean_absolute_difference_as_percent_of_the_mean_size": 0.0, "mean_absolute_difference_in_changes_between_members_as_percent_of_their_mean_size": 8.1}}}, {"quantity": "shift from free AlMeCl2's Cl bonded to Al, in eV", "methods_and_checks": ["Plane-wave PAW DFT in VASP 6.6.1, as the difference of total energies with and without a core hole, corrected on a surface for the hole's periodic images. Each functional takes the same structure, which r²SCAN+rVV10 in our DFT code relaxed, mostly from a learned potential's proposal. Each element's binding energies are tied to one measured line, so the functionals' agreement on their size shows little, and it's their changes between members that test them. The runs have a frozen core, and on our test molecules r²SCAN's 2p shifts of Al, Si, P and S were on average 6 to 7% larger than all-electron PySCF's, by up to 0.6 eV, and some metals' were off by as large a share or more. A small shift whose initial- and final-state parts nearly cancel can be off by a larger one. A member with unlike atoms of an element gives the sort that its note names. Unless the quantity names an element, that atom can be of another element from one member to the next, as the one that binds comes first. Outside metals each face has its own zero, its vacuum level, so a change of binding energy between faces includes that of their potentials, and spectra wouldn't show it as it stands. Members can differ in their site and coverage, and their own records have the known errors."], "members": [{"member": "bare Cu(111)", "note": "2p3/2 of Cl in AlMeCl2, bonded to Al, and to Cu of the surface; counted from free AlMeCl2's Cl bonded to Al; its sort is unchecked against measurements", "r²SCAN": -2.47, "RPBE": -2.6, "PBEsol": -2.4}, {"member": "bare Mo(110)", "note": "2p3/2 of Cl in AlMeCl2, bonded to Al, and to 2 Mo of the surface; counted from free AlMeCl2's Cl bonded to Al; its sort is unchecked against measurements", "r²SCAN": -1.93, "RPBE": -2.03, "PBEsol": -1.8}, {"member": "bare Ru(0001)", "note": "2p3/2 of Cl in AlMeCl2, bonded to Al, and to Ru of the surface; counted from free AlMeCl2's Cl bonded to Al; its sort is unchecked against measurements", "r²SCAN": -2.2, "RPBE": -2.28, "PBEsol": -2.07}, {"member": "bare Rh(111)", "note": "2p3/2 of Cl in AlMeCl2, bonded to Al, and to Rh of the surface; counted from free AlMeCl2's Cl bonded to Al; its sort is unchecked against measurements", "r²SCAN": -2.2, "RPBE": -2.27, "PBEsol": -2.06}, {"member": "bare Ir(111)", "note": "2p3/2 of Cl in AlMeCl2, bonded to Al, and to Ir of the surface; counted from free AlMeCl2's Cl bonded to Al; its sort is unchecked against measurements", "r²SCAN": -1.82, "RPBE": -1.9, "PBEsol": -1.69}], "agreement": {"margin": 0.1, "all methods": {"on_each_member's_sign": {"agree": 5, "disagree": 0}, "on_each_pair's_order": {"agree": 9, "disagree": 0, "too_close_to_tell": 1}}, "RPBE against r²SCAN": {"on_each_member's_sign": {"agree": 5, "disagree": 0}, "on_each_pair's_order": {"agree": 9, "disagree": 0, "too_close_to_tell": 1}, "mean_difference": -0.092, "mean_absolute_difference_as_percent_of_the_mean_size": 4.3, "mean_absolute_difference_in_changes_between_members_as_percent_of_their_mean_size": 8.9}, "PBEsol against r²SCAN": {"on_each_member's_sign": {"agree": 5, "disagree": 0}, "on_each_pair's_order": {"agree": 9, "disagree": 0, "too_close_to_tell": 1}, "mean_difference": 0.12, "mean_absolute_difference_as_percent_of_the_mean_size": 5.6, "mean_absolute_difference_in_changes_between_members_as_percent_of_their_mean_size": 8.9}}}, {"quantity": "C 1s binding energy from the Fermi level, in eV", "methods_and_checks": ["Plane-wave PAW DFT in VASP 6.6.1, as the difference of total energies with and without a core hole, corrected on a surface for the hole's periodic images. Each functional takes the same structure, which r²SCAN+rVV10 in our DFT code relaxed, mostly from a learned potential's proposal. Each element's binding energies are tied to one measured line, so the functionals' agreement on their size shows little, and it's their changes between members that test them. The runs have a frozen core, and on our test molecules r²SCAN's 2p shifts of Al, Si, P and S were on average 6 to 7% larger than all-electron PySCF's, by up to 0.6 eV, and some metals' were off by as large a share or more. A small shift whose initial- and final-state parts nearly cancel can be off by a larger one. A member with unlike atoms of an element gives the sort that its note names. Unless the quantity names an element, that atom can be of another element from one member to the next, as the one that binds comes first. Outside metals each face has its own zero, its vacuum level, so a change of binding energy between faces includes that of their potentials, and spectra wouldn't show it as it stands. Members can differ in their site and coverage, and their own records have the known errors."], "members": [{"member": "bare Cu(111)", "note": "1s of C in AlMeCl2, bonded to 3 H and Al; its sort is unchecked against measurements", "r²SCAN": 283.01, "RPBE": 283.12, "PBEsol": 283.1}, {"member": "bare Mo(110)", "note": "1s of C in AlMeCl2, bonded to 3 H and Al; its own record has a doubt; its sort is unchecked against measurements", "r²SCAN": 283.34, "RPBE": 283.43, "PBEsol": 283.42}, {"member": "bare Ru(0001)", "note": "1s of C in AlMeCl2, bonded to 3 H and Al; its sort is unchecked against measurements", "r²SCAN": 282.85, "RPBE": 282.97, "PBEsol": 282.94}, {"member": "bare Rh(111)", "note": "1s of C in AlMeCl2, bonded to 3 H and Al, and to Rh of the surface; its sort is unchecked against measurements", "r²SCAN": 283.56, "RPBE": 283.6, "PBEsol": 283.6}, {"member": "bare Ir(111)", "note": "1s of C in AlMeCl2, bonded to 3 H and Al, and to Ir of the surface; its sort is unchecked against measurements", "r²SCAN": 283.56, "RPBE": 283.63, "PBEsol": 283.65}], "agreement": {"margin": 0.1, "all methods": {"on_each_member's_sign": {"agree": 5, "disagree": 0}, "on_each_pair's_order": {"agree": 9, "disagree": 0, "too_close_to_tell": 1}}, "RPBE against r²SCAN": {"on_each_member's_sign": {"agree": 5, "disagree": 0}, "on_each_pair's_order": {"agree": 9, "disagree": 0, "too_close_to_tell": 1}, "mean_difference": 0.086, "mean_absolute_difference_as_percent_of_the_mean_size": 0.0, "mean_absolute_difference_in_changes_between_members_as_percent_of_their_mean_size": 10.2}, "PBEsol against r²SCAN": {"on_each_member's_sign": {"agree": 5, "disagree": 0}, "on_each_pair's_order": {"agree": 9, "disagree": 0, "too_close_to_tell": 1}, "mean_difference": 0.078, "mean_absolute_difference_as_percent_of_the_mean_size": 0.0, "mean_absolute_difference_in_changes_between_members_as_percent_of_their_mean_size": 5.6}}}, {"quantity": "shift from free AlMeCl2's C bonded to 3 H and Al, in eV", "methods_and_checks": ["Plane-wave PAW DFT in VASP 6.6.1, as the difference of total energies with and without a core hole, corrected on a surface for the hole's periodic images. Each functional takes the same structure, which r²SCAN+rVV10 in our DFT code relaxed, mostly from a learned potential's proposal. Each element's binding energies are tied to one measured line, so the functionals' agreement on their size shows little, and it's their changes between members that test them. The runs have a frozen core, and on our test molecules r²SCAN's 2p shifts of Al, Si, P and S were on average 6 to 7% larger than all-electron PySCF's, by up to 0.6 eV, and some metals' were off by as large a share or more. A small shift whose initial- and final-state parts nearly cancel can be off by a larger one. A member with unlike atoms of an element gives the sort that its note names. Unless the quantity names an element, that atom can be of another element from one member to the next, as the one that binds comes first. Outside metals each face has its own zero, its vacuum level, so a change of binding energy between faces includes that of their potentials, and spectra wouldn't show it as it stands. Members can differ in their site and coverage, and their own records have the known errors."], "members": [{"member": "bare Cu(111)", "note": "1s of C in AlMeCl2, bonded to 3 H and Al; counted from free AlMeCl2's C bonded to 3 H and Al; its sort is unchecked against measurements", "r²SCAN": -2.51, "RPBE": -2.61, "PBEsol": -2.44}, {"member": "bare Mo(110)", "note": "1s of C in AlMeCl2, bonded to 3 H and Al; counted from free AlMeCl2's C bonded to 3 H and Al; its own record has a doubt; its sort is unchecked against measurements", "r²SCAN": -2.4, "RPBE": -2.47, "PBEsol": -2.31}, {"member": "bare Ru(0001)", "note": "1s of C in AlMeCl2, bonded to 3 H and Al; counted from free AlMeCl2's C bonded to 3 H and Al; its sort is unchecked against measurements", "r²SCAN": -2.47, "RPBE": -2.51, "PBEsol": -2.36}, {"member": "bare Rh(111)", "note": "1s of C in AlMeCl2, bonded to 3 H and Al, and to Rh of the surface; counted from free AlMeCl2's C bonded to 3 H and Al; its sort is unchecked against measurements", "r²SCAN": -1.67, "RPBE": -1.77, "PBEsol": -1.57}, {"member": "bare Ir(111)", "note": "1s of C in AlMeCl2, bonded to 3 H and Al, and to Ir of the surface; counted from free AlMeCl2's C bonded to 3 H and Al; its sort is unchecked against measurements", "r²SCAN": -1.25, "RPBE": -1.36, "PBEsol": -1.17}], "agreement": {"margin": 0.1, "all methods": {"on_each_member's_sign": {"agree": 5, "disagree": 0}, "on_each_pair's_order": {"agree": 8, "disagree": 0, "too_close_to_tell": 2}}, "RPBE against r²SCAN": {"on_each_member's_sign": {"agree": 5, "disagree": 0}, "on_each_pair's_order": {"agree": 8, "disagree": 0, "too_close_to_tell": 2}, "mean_difference": -0.084, "mean_absolute_difference_as_percent_of_the_mean_size": 4.1, "mean_absolute_difference_in_changes_between_members_as_percent_of_their_mean_size": 5.1}, "PBEsol against r²SCAN": {"on_each_member's_sign": {"agree": 5, "disagree": 0}, "on_each_pair's_order": {"agree": 8, "disagree": 0, "too_close_to_tell": 2}, "mean_difference": 0.09, "mean_absolute_difference_as_percent_of_the_mean_size": 4.4, "mean_absolute_difference_in_changes_between_members_as_percent_of_their_mean_size": 3.0}}}, {"quantity": "shift from the substrate's own line, of a surface atom that the species has changed, in eV", "methods_and_checks": ["Plane-wave PAW DFT in VASP 6.6.1, as the difference of total energies with and without a core hole, corrected on a surface for the hole's periodic images. Each functional takes the same structure, which r²SCAN+rVV10 in our DFT code relaxed, mostly from a learned potential's proposal. Each element's binding energies are tied to one measured line, so the functionals' agreement on their size shows little, and it's their changes between members that test them. The runs have a frozen core, and on our test molecules r²SCAN's 2p shifts of Al, Si, P and S were on average 6 to 7% larger than all-electron PySCF's, by up to 0.6 eV, and some metals' were off by as large a share or more. A small shift whose initial- and final-state parts nearly cancel can be off by a larger one. A member with unlike atoms of an element gives the sort that its note names. Unless the quantity names an element, that atom can be of another element from one member to the next, as the one that binds comes first. Outside metals each face has its own zero, its vacuum level, so a change of binding energy between faces includes that of their potentials, and spectra wouldn't show it as it stands. Members can differ in their site and coverage, and their own records have the known errors."], "members": [{"member": "bare Cu(111)", "note": "2p3/2 of surface Cu bonded to 9 Cu, and to Cl and Al of the species; its sort is unchecked against measurements", "r²SCAN": -0.1, "RPBE": -0.11, "PBEsol": -0.1}, {"member": "bare Mo(110)", "note": "3d5/2 of surface Mo bonded to 10 Mo, and to Cl and Al of the species; its sort is unchecked against measurements", "r²SCAN": 0.0, "RPBE": -0.03, "PBEsol": -0.02}, {"member": "bare Ru(0001)", "note": "3d5/2 of surface Ru bonded to 9 Ru, and to Cl and Al of the species; its sort is unchecked against measurements", "r²SCAN": -0.22, "RPBE": -0.21, "PBEsol": -0.19}, {"member": "bare Rh(111)", "note": "3d5/2 of surface Rh bonded to 9 Rh, and to C and Al of the species; its sort is unchecked against measurements", "r²SCAN": -0.01, "RPBE": -0.06, "PBEsol": -0.1}, {"member": "bare Ir(111)", "note": "4f7/2 of surface Ir bonded to 9 Ir, and to C and Al of the species; its sort is unchecked against measurements", "r²SCAN": -0.25, "RPBE": -0.26, "PBEsol": -0.27}], "agreement": {"margin": 0.1, "all methods": {"on_each_member's_sign": {"agree": 2, "disagree": 0, "too_close_to_tell": 3}, "on_each_pair's_order": {"agree": 4, "disagree": 0, "too_close_to_tell": 6}}, "RPBE against r²SCAN": {"on_each_member's_sign": {"agree": 2, "disagree": 0, "too_close_to_tell": 3}, "on_each_pair's_order": {"agree": 5, "disagree": 0, "too_close_to_tell": 5}, "mean_difference": -0.018, "mean_absolute_difference_as_percent_of_the_mean_size": 19.0, "mean_absolute_difference_in_changes_between_members_as_percent_of_their_mean_size": 19.7}, "PBEsol against r²SCAN": {"on_each_member's_sign": {"agree": 2, "disagree": 0, "too_close_to_tell": 3}, "on_each_pair's_order": {"agree": 4, "disagree": 0, "too_close_to_tell": 6}, "mean_difference": -0.02, "mean_absolute_difference_as_percent_of_the_mean_size": 27.6, "mean_absolute_difference_in_changes_between_members_as_percent_of_their_mean_size": 36.6}}}]}